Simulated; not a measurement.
{"formula": "Cs3IO5", "space_group": "Cmcm", "property": "point defect", "of": {"defect": "S on O's site", "site": ["O", "8g", 0.1921, 0.7481, 0.25]}, "method": {"name": "r²SCAN supercell at one k-point, searched from several starting structures in PBEsol, corrected for its size, and set against HSE06's band edges", "program": "VASP 6.6.1, with our DFT code for the band edges and the permittivity, and pydefect 0.10.1 for the correction"}, "notes": ["An electron that might trap itself beside it wasn't sought. Only the nearest neighbours are listed, so longer bonds may be left out. HSE06 often makes so wide a gap too narrow, by a few tenths of an eV or, in the widest, by over 2 eV, so levels may lie further from one edge or both than is given, and one just inside the true gap may be missed. The edges' error also passes into the formation energies of charged states, and of those with a shallow or localised carrier.", "The remaining notes are on the crystal's structure and ground state.", "The gap in r²SCAN is typically 20 to 30% too narrow, by our tests."], "caution": "Some of these results are doubtful; see the notes after them.", "values": {"host_band_gap_eV": 3.98, "stable_charges": [1, 0], "further_charges_may_be_stable": true, "transition_levels": [{"charges": "+1/0", "above_valence_band_eV": 1.65, "below_conduction_band_eV": 2.32}], "formation_energy_with_fermi_level_at_valence_band_top_eV": {"+1": 7.0, "0": 8.66}, "formation_energy_with_fermi_level_in_mid_gap_eV": 8.66, "growth_for_these_energies": {"chemical_potentials_from_elements_at_0_K_eV": {"S": -7.54, "O": -0.89}, "in_equilibrium_with": ["solid Cs₅IO₆ (structure by analogy)", "solid CsI from the Materials Project", "solid Cs₂SO₄ from the Materials Project"]}, "unpaired_electrons": {"+1": 1, "0": 0}, "capture_of_a_carrier": {"charge_before": 1, "captures": "electron", "zero_phonon_line_eV": 2.32, "relaxation_energy_eV": 1.07, "mean_phonon_energy_meV": 59, "huang_rhys_factor": null, "classical_barrier_to_nonradiative_capture_eV": 0.37, "emission_peak_if_radiative_eV": 1.26, "emission_width_at_300_K_eV": 0.65}}, "structure": {"cell": {"a": 9.696, "b": 8.817, "c": 9.321}, "sites": [["Cs", "4c", 0, 0.2008, 0.25], ["Cs", "8e", 0.2711, 0, 0], ["I", "4c", 0, 0.7415, 0.25], ["O", "4c", 0, 0.5339, 0.25], ["O", "8f", 0, 0.1685, 0.5722], ["O", "8g", 0.1921, 0.7481, 0.25]], "relaxed_in": "r²SCAN", "starting_structure": "a calculated one from the Materials Cloud three-dimensional crystals database, as copied in the data set Massive Atomic Diversity"}, "ground_state": {"method": "r²SCAN", "program": "our DFT code", "energy_above_hull_meV_per_atom": 0, "magnetic_order": "none"}, "notes_on_the_results": {"notes": ["Charges from +2 to −2 were calculated, in a supercell of 54 atoms whose images lie 9.7 Å apart. There, at one mean-value k-point, away from Γ, VASP relaxed 20 defect structures with PBEsol, and then, with r²SCAN, the best at each charge that the defect held. A relaxation stops, often at its first step in the second functional, once it is predicted to gain under 4 meV more in the first or 8 meV in the second, and that gain is counted. One that runs out of steps may have up to 50 meV left. The size correction (after Kumagai and Oba) uses a static permittivity of 7.9 to 9.3 by axis. Of three sites it is on the one that is lowest at a charge of 0, by 0.00 and 0.08 eV in PBEsol. Its other charges were started only there, and on another site its levels may differ.", "Aligned by the mean electrostatic potential, HSE06's valence-band top lies 0.86 eV below r²SCAN's, and its conduction-band bottom 0.34 eV above r²SCAN's, whose gap is 2.77 eV with the supercell's settings. These values leave out spin–orbit coupling, which hardly changes the ground state's gap. Unless it is said below, a deep level stays put while those edges move, so its depth changes by that edge's shift.", "At a charge of 0, it has 1 O at 1.67 Å, where O had 1 I at 1.86 Å (of which 1 I is now 2.64 Å away), and lies 0.7 Å off the site, and 2 O atoms have moved 0.9 to 1.1 Å off their sites. At a charge of −1, with one unpaired electron and 95% of the atoms' spin on four O and one I, it has 1 O at 1.66 Å, where O had 1 I at 1.86 Å (of which 1 I is now 2.64 Å away), and lies 0.7 Å off the site, and 2 O atoms have moved 0.9 to 1.1 Å off their sites. At a charge of +1, with one unpaired electron and 93% of the atoms' spin on one S and one O, it has 1 O at 1.56 Å, where O had 1 I at 1.86 Å (of which 1 I is now 2.89 Å away), and lies 1.0 Å off the site, and 2 O atoms have moved 1.0 to 1.2 Å off their sites. At a charge of −2, it has 1 I at 2.67 Å and 5 Cs at 3.10 to 3.42 Å, where O had 1 I at 1.86 Å and 5 Cs at 3.01 to 3.31 Å, and lies 0.6 Å off the site, and 2 O atoms have moved 0.9 Å off their sites.", "By these energies the crystal can't form from I₂ and O₂ at 1000 K and 1 bar (−1.06 eV for I and −1.10 eV for O), so the growth that needs the least of those gases is taken, whether or not it is the best.", "At a charge of +1 the defect can capture an electron from the conduction-band bottom, which frees 2.32 eV. The atoms then move, by 5.1 amu^½ Å in mass-weighted distance, and give 1.07 eV to phonons, so the emission peaks at 1.26 eV. Of that relaxation, 0.42 eV is the correction for the cell's size, mostly for the ions' polarisation beyond it. The motion and its forces are only those within the cell. By the forces that set off that motion, the phonons' mean energy is 59 meV, and so the Huang–Rhys factor is 18. That makes the band 0.59 eV wide at half its height in the cold, and 0.65 eV at 300 K. The two states' parabolas cross 0.37 eV up, which is the classical barrier to capture without light. Any error in HSE06's gap passes into these energies. Stiff modes rule the phonons' mean energy, and far softer ones the atoms' motion, so that Huang–Rhys factor can't be trusted. The electron is taken from its band's edge, though by this method it first traps itself in this crystal, by 1.52 eV, which would lower the zero-phonon line by as much. In our tests in GaN, this method's emission peaks were 0.15 to 0.9 eV too low.", "At a charge of −1, but for the move of the conduction-band bottom to HSE06's, electrons are bound hardly more deeply than in the perfect crystal, if at all, and may lie on the host. So that charge isn't counted. Whether a charge more negative than 0 is stable isn't known, since that turns on an energy that this method can't give.", "These numbers aren't settled, and are only for information. With the Fermi level at the valence-band top, the formation energy came out at 11.80 eV at a charge of −1 and 15.65 eV at −2. Counted from the valence-band top, the runs put the level (0/−1) at 3.15 eV and the level (−1/−2) at 3.84 eV.", "With the Fermi level at the valence-band top, the formation energy is 8.70 eV at a charge of +2. By these runs that charge is never stable, and in a larger cell the defect may not keep it."], "on_the_method": {"known_error": "This sort of defect wasn't checked systematically, but donors' levels deeper than 0.1 eV were 0.4 eV from measured ones on average, and anion vacancies' 0.6 eV; formation energies were 0.5 eV off for Schottky and Frenkel pairs, nearly all in halides, and a like calculation of neutral oxygen vacancies was 0.8 eV off."}}, "run_times": {"this_property": ["Our DFT code, r²SCAN single point (18 atoms, 32 k-points): 17 s on 4 vCPUs (AMD EPYC).", "Our DFT code, HSE06 single point (18 atoms, 32 k-points): 71 s on 16 vCPUs (AMD EPYC).", "Our DFT code, r²SCAN single point with band energies (18 atoms, 64 k-points, bands at 4 k-points): 28 s on 4 vCPUs (AMD EPYC).", "Our DFT code, r²SCAN DFPT Γ-point phonons, permittivity and Born charges with their ground state (18 atoms, 36 k-points, further k-points of its own for the field's response): 55 s on 16 vCPUs (Intel Xeon).", "pydefect, finite-size charge corrections, 18 runs: 2 to 3 s each on 4 vCPUs, summing to 38 s.", "Its runs, timed or not, include those on the perfect crystal, and any on an element, but not those behind its hull of competing phases."]}}